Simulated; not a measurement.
{"material": "amorphous AlN", "defect": "Co in place of Al", "method": "These results are calculated by density functional theory, in the hybrid HSE06 unless a key names another functional. The film is modelled by 6 periodic cells, with no surface, which were chosen from 12 for a low energy and a wide gap. First the learned potential PET-MAD-S 1.6 quenched them from the melt at about 100 K/ps, with springs to keep hot anions from pairing. r²SCAN then aged each by keeping whichever of over 100 local disturbances lowered it, and r²SCAN+rVV10 relaxed it to zero stress. Plain r²SCAN then relaxed its atoms once more. Each site is a random Al atom of a cell. The film only relaxes about the defect, and isn't melted or annealed with it, so an impurity that was there during growth may be bonded otherwise. Our plane-wave PAW DFT code relaxed each charge at fixed volume and spin, first in r²SCAN (500 eV) from distorted starts and from the neighbouring charges' structures, and then in HSE06 (450 eV) from the best of those, at the k-point (¼, ¼, ¼), with Γ too for the band edges. Spin–orbit coupling and zero-point motion are left out. Charged cells have Kumagai and Oba's correction, and vertical levels that of Gake et al., both in our own code, with the film's dielectric constants from perturbation theory in r²SCAN, at Γ in one to three of its cells.", "known_error": "In our tests, mostly on vacancies, H and main-group guests in oxides and nitrides, a site's thermodynamic level in HSE06 moved by 0.05 eV in VASP at the same structures (root mean square), by 0.2 in a cell four times as large, and by 0.2 with 60% more starts, which moved a mean of six sites by 0.1. Most hardly moved, and a few by 1 eV or more. Those starts moved HSE06's vertical levels by 0.4 eV, and formation energies in both HSE06 and r²SCAN by 0.2, apart from two sites in Si₃N₄. Where we compared them, HSE06's gaps of such cells lay from about 1.5 eV under measured ones (SiO₂ and AlN) to about 1 over (Nb₂O₅), so whether a level near an edge is in a real film's gap isn't settled.", "check_against_measurements": "We found no measured level of an identified defect in an amorphous nitride. In HSE06, eleven vertical levels in amorphous oxides were 0.9 eV from measured absorption, photoemission and detrapping energies (root mean square), which misses our bar of 0.6, though an absorption also has the attraction that these leave out. The error in a change was 1.2 eV, against 2.1 for predicting none. HSE06's thermodynamic levels in two silicate glasses failed against redox potentials in melts: under 80% of pairs were in order, and changes were worse than predicting none. A melt compensates each charge and these cells don't, and the errors follow the defect's charge, by about 1 eV for each unit.", "definitions": "A level is the Fermi level at which two relaxed charges are equal in energy, whatever barrier lies between them. A vertical level keeps the atoms of its first charge, and has no attraction between electron and hole. Each method's edges are its own highest filled and lowest empty levels of the same cell with nothing added. They can be tail states, and they and the film's own traps can lie on the miscoordinated atoms that a fast quench leaves. U is the level at which a charge gains an electron less that at which it loses one. It is given only at sites where every carrier is on or beside the defect, and the spin on the Co changes in both steps with no bond between anions made or broken, so its mean needn't be the difference of the mean levels. A carrier counts as spread if under about half of it lies in a sphere of 15 atoms' volume. So small a cell can't hold a shallow, hydrogen-like state. A state with no unpaired electron is spin-restricted. Each method has its own state of each charge, which is the lowest that it found, except that one with a spread carrier has to be 0.7 eV lower to count, and one with a carrier trapped elsewhere 0.5 eV. Charges that weren't tried can be lower, as the film itself can trap further carriers. A bond is any contact within 0.45 Å of the covalent radii's sum that no third atom bridges at over 80°. Formation energies have the Fermi level at the method's own valence edge, and exchange atoms with fcc Co and fcc Al. They leave out what the glass itself gained, where undoing the defect shows a gain. If the Co held all the change, its formal valence would be the charge plus 3. An atom's spin or share is that in its Voronoi cell.", "charges_tried": ["+1", "0", "−1", "−2"], "site": "6 of 6", "place_angstrom": [5.68, 9.65, 6.61], "bonds_of_the_Al_that_was_there_in_r2scan": "N at 1.85, N at 1.85, N at 1.89, N at 1.89 Å", "the_host_cells_atoms_by_number_of_bonds_in_r2scan": {"Al": {"4": 51, "5": 3}, "N": {"3": 1, "4": 49, "5": 4}}, "structure_before_relaxing_made_from_the_r2scan_host": {"lattice_angstrom": [[10.345, -0.01, -0.03], [-0.01, 10.449, 0.136], [-0.03, 0.136, 10.866]], "positions_angstrom": {"Al1": [2.64, 5.75, 8.43], "Al2": [3.62, 6.28, 2.15], "Al3": [2.04, 7.48, 6.22], "Al4": [5.3, 8.12, 1.53], "Al5": [7.94, 7.96, 10.66], "Al6": [5.84, 3.14, 5.08], "Al7": [6.92, 2.48, 2.46], "Al8": [7.65, 4.36, 9.12], "Al9": [6.53, 1.86, 7.75], "Al10": [9.34, 6.82, 5.36], "Al11": [10.36, 9.59, 3.05], "Al12": [4.44, 0.67, 1.73], "Al13": [5.62, 0.11, 3.79], "Al14": [2.45, 4.37, 10.92], "Al15": [2.85, 9.92, 7.93], "Al16": [1.67, 7.42, 3.79], "Al17": [7.8, 7.5, 7.73], "Al18": [8.33, 1.03, 4.96], "Al19": [0.64, 2.03, 5.98], "Al20": [1.8, 2.66, 8.92], "Al21": [5.23, 5.73, 10.55], "Al22": [6.14, 2.59, 10.86], "Al23": [9.36, 6.73, 2.47], "Al24": [0.4, 8.05, 8.86], "Al25": [0.54, 1.56, 3.34], "Al26": [3.15, 2.39, 3.88], "Al27": [4.69, 4.04, 8.49], "Al28": [10.06, 10.11, 10.99], "Al29": [8.53, 9.84, 7.49], "Al30": [0.27, 9.4, 5.95], "Al31": [2.78, 9.32, 10.89], "Al32": [9.11, 4.09, 4.35], "Al33": [3.48, 5.15, 5.01], "Al34": [10.17, 5.59, 10.41], "Al35": [7.68, 0.61, 10.3], "Al36": [5.56, 6.44, 7.21], "Al37": [9.65, 2.34, 0.02], "Al38": [3.6, 1.76, 6.74], "Al39": [4.8, 7.65, 4.52], "Al40": [7.97, 4.5, 6.61], "Al41": [4.19, 0.7, 9.64], "Al42": [6.62, 5.7, 3.8], "Al43": [1.18, 4.6, 2.5], "Al44": [5.08, 8.02, 9.23], "Al45": [2.92, 10.09, 4.82], "Al46": [0.63, 4.9, 7.14], "Al47": [1.4, 7.38, 0.96], "Al48": [4.95, 3.97, 2.18], "Al49": [7.71, 8.61, 4.57], "Al50": [1.81, 1.55, 1.06], "Al51": [8.36, 4.76, 1.29], "Al52": [7.67, 10.29, 2.05], "Al53": [9.46, 1.95, 8.0], "N54": [5.98, 4.13, 9.87], "N55": [0.46, 7.91, 2.46], "N56": [3.27, 7.87, 1.24], "N57": [9.7, 2.33, 4.52], "N58": [6.03, 7.5, 10.78], "N59": [3.22, 0.49, 0.4], "N60": [3.07, 8.22, 4.76], "N61": [5.84, 9.87, 2.08], "N62": [0.7, 6.13, 8.79], "N63": [7.28, 4.28, 4.94], "N64": [0.55, 7.65, 5.19], "N65": [1.05, 10.38, 4.45], "N66": [7.84, 1.72, 0.98], "N67": [8.13, 6.94, 3.87], "N68": [2.37, 2.3, 5.52], "N69": [3.87, 0.68, 3.49], "N70": [0.99, 8.83, 10.5], "N71": [4.44, 6.21, 8.76], "N72": [2.98, 4.07, 9.14], "N73": [9.6, 5.1, 5.93], "N74": [1.31, 5.5, 0.75], "N75": [8.6, 8.37, 6.25], "N76": [0.31, 0.53, 1.61], "N77": [4.03, 4.94, 0.94], "N78": [1.45, 8.81, 7.45], "N79": [6.04, 1.22, 9.56], "N80": [8.82, 8.44, 8.93], "N81": [5.07, 6.1, 5.5], "N82": [7.96, 3.04, 7.82], "N83": [8.89, 6.48, 0.65], "N84": [5.23, 2.29, 1.53], "N85": [1.81, 2.74, 2.59], "N86": [3.94, 10.38, 6.47], "N87": [1.17, 2.86, 10.68], "N88": [6.04, 8.19, 7.69], "N89": [8.58, 10.01, 3.69], "N90": [6.69, 1.64, 4.13], "N91": [2.9, 1.29, 8.42], "N92": [3.86, 9.33, 9.39], "N93": [2.34, 5.64, 6.58], "N94": [5.27, 6.83, 2.89], "N95": [7.3, 5.74, 7.82], "N96": [5.13, 2.9, 6.97], "N97": [8.31, 9.46, 0.56], "N98": [9.69, 4.82, 2.73], "N99": [4.41, 3.75, 4.01], "N100": [9.81, 0.56, 6.61], "N101": [7.1, 0.41, 6.77], "N102": [9.38, 1.06, 9.64], "N103": [6.82, 4.38, 2.23], "N104": [5.96, 9.05, 4.88], "N105": [8.92, 4.17, 10.49], "N106": [0.53, 3.06, 7.61], "N107": [2.39, 5.72, 3.46], "Co108": [5.68, 9.65, 6.61]}}, "gap_in_hse06_ev": 3.47, "gap_in_r2scan_ev": 2.75, "levels": [{"charges": "+1/0", "above_valence_edge_in_hse06_ev": 0.46, "below_conduction_edge_in_hse06_ev": 3.01, "above_valence_edge_in_r2scan_ev": 0.47}, {"charges": "0/−1", "above_valence_edge_in_hse06_ev": 1.55, "below_conduction_edge_in_hse06_ev": 1.92, "above_valence_edge_in_r2scan_ev": 1.38}, {"charges": "−1/−2", "above_valence_edge_in_hse06_ev": 4.13, "below_conduction_edge_in_hse06_ev": -0.66, "above_valence_edge_in_r2scan_ev": 3.24, "notes_on_hse06": ["Here it lies above the conduction edge, so charge −2 is at best metastable."]}], "vertical_levels": [{"from_charge": "+1", "to_charge": "0", "above_valence_edge_in_hse06_ev": 1.29, "below_conduction_edge_in_hse06_ev": 2.18}, {"from_charge": "0", "to_charge": "−1", "above_valence_edge_in_hse06_ev": 2.41, "below_conduction_edge_in_hse06_ev": 1.06}, {"from_charge": "−1", "to_charge": "0", "above_valence_edge_in_hse06_ev": 0.65, "below_conduction_edge_in_hse06_ev": 2.82}, {"from_charge": "−2", "to_charge": "−1", "above_valence_edge_in_hse06_ev": 3.1, "below_conduction_edge_in_hse06_ev": 0.37}], "u_by_charge_in_hse06_ev": {"0": 1.09, "−1": 2.58}, "states_in_hse06": [{"charge": "+1", "unpaired_electrons": 3, "carriers": "on or beside the defect", "lowest_of_the_charges_tried_at_fermi_levels": "below 0.46 eV", "formation_energy_in_r2scan_ev": 4.11, "correction_included_in_hse06_ev": 0.26, "bonds_of_the_added_Co": "N at 1.78, N at 1.85, N at 1.87, N at 1.91 Å", "atoms_with_most_spin": [{"atom": "Co108", "spin": 2.51}, {"atom": "N86", "spin": 0.2, "from_the_added_atom_angstrom": 1.9, "bonds": "Co at 1.87, Al at 1.91, Al at 1.92, Al at 1.96 Å"}, {"atom": "N104", "spin": 0.11, "from_the_added_atom_angstrom": 1.9, "bonds": "Al at 1.83, Al at 1.84, Al at 1.86, Co at 1.91 Å"}], "other_minima": [{"uncorrected_energy_over_this_in_hse06_ev": 0.03, "unpaired_electrons": 1}, {"uncorrected_energy_over_this_in_hse06_ev": 0.06, "unpaired_electrons": 5}], "unpaired_electrons_tried_in_either_method": [1, 3, 5], "starts": {"HSE06": 3, "r²SCAN": 19}, "largest_force_ev_per_angstrom": 0.025, "relaxed_positions_of_atoms_that_moved_over_0.15_angstrom": {"Al9": [6.44, 1.89, 7.89], "Al18": [8.51, 1.05, 4.78], "N100": [9.6, 0.61, 6.51], "N101": [6.92, 0.24, 7.22]}}, {"charge": "0", "unpaired_electrons": 4, "carriers": "on or beside the defect", "lowest_of_the_charges_tried_at_fermi_levels": "above 0.46 eV and below 1.55 eV", "formation_energy_in_r2scan_ev": 4.58, "bonds_of_the_added_Co": "N at 1.89, N at 1.89, N at 1.94, N at 1.97 Å", "atoms_with_most_spin": [{"atom": "Co108", "spin": 3.03}, {"atom": "N86", "spin": 0.22, "from_the_added_atom_angstrom": 1.9, "bonds": "Al at 1.89, Co at 1.89, Al at 1.91, Al at 1.95 Å"}, {"atom": "N104", "spin": 0.18, "from_the_added_atom_angstrom": 1.9, "bonds": "Al at 1.81, Al at 1.83, Al at 1.85, Co at 1.94 Å"}, {"atom": "N88", "spin": 0.18, "from_the_added_atom_angstrom": 1.9, "bonds": "Al at 1.83, Al at 1.87, Al at 1.88, Co at 1.89 Å"}], "other_minima": [{"uncorrected_energy_over_this_in_hse06_ev": 0.15, "unpaired_electrons": 2}], "unpaired_electrons_tried_in_either_method": [0, 2, 4], "starts": {"HSE06": 2, "r²SCAN": 16}, "largest_force_ev_per_angstrom": 0.02}, {"charge": "−1", "unpaired_electrons": 3, "carriers": "on or beside the defect", "lowest_of_the_charges_tried_at_fermi_levels": "above 1.55 eV", "formation_energy_in_r2scan_ev": 5.96, "correction_included_in_hse06_ev": 0.08, "bonds_of_the_added_Co": "N at 1.94, N at 2.02, N at 2.03, N at 2.10 Å", "atoms_with_most_spin": [{"atom": "Co108", "spin": 2.65}], "unpaired_electrons_tried_in_either_method": [1, 3], "starts": {"HSE06": 1, "r²SCAN": 14}, "largest_force_ev_per_angstrom": 0.038, "relaxed_positions_of_atoms_that_moved_over_0.15_angstrom": {"Al7": [6.96, 2.54, 2.6], "Al9": [6.45, 1.88, 7.91], "Al18": [8.54, 1.03, 4.7], "Al22": [6.27, 2.58, 11.0], "Al35": [7.54, 0.29, 9.66], "Al52": [7.66, 10.41, 1.86], "N57": [9.78, 2.39, 4.4], "N66": [7.94, 1.85, 1.15], "N79": [5.9, 1.33, 9.71], "N86": [3.8, 10.44, 6.44], "N90": [6.76, 1.61, 4.28], "N97": [8.21, 9.5, 0.38], "N100": [9.66, 0.59, 6.43], "N101": [7.17, 0.21, 7.78], "Co108": [5.67, 9.71, 6.8]}}, {"charge": "−2", "unpaired_electrons": 2, "carriers": "on or beside the defect", "formation_energy_in_r2scan_ev": 9.21, "correction_included_in_hse06_ev": 0.55, "bonds_of_the_added_Co": "N at 2.00, N at 2.06, N at 2.15, N at 2.18 Å", "atoms_with_most_spin": [{"atom": "Co108", "spin": 2.12}], "other_minima": [{"uncorrected_energy_over_this_in_hse06_ev": -0.22, "unpaired_electrons": 4, "carriers": "some trapped elsewhere in the film"}, {"uncorrected_energy_over_this_in_hse06_ev": 0.11, "unpaired_electrons": 2}], "unpaired_electrons_tried_in_either_method": [0, 2, 4], "starts": {"HSE06": 3, "r²SCAN": 20}, "largest_force_ev_per_angstrom": 0.032, "relaxed_positions_of_atoms_that_moved_over_0.15_angstrom": {"Al9": [6.38, 1.78, 7.82], "Al18": [8.54, 1.03, 4.7], "Al22": [6.25, 2.59, 10.98], "Al29": [8.66, 9.71, 7.52], "Al35": [7.57, 0.34, 9.71], "Al52": [7.66, 10.41, 1.88], "Al53": [9.3, 1.89, 7.94], "N57": [9.78, 2.38, 4.4], "N66": [7.94, 1.85, 1.13], "N79": [5.89, 1.34, 9.71], "N80": [8.9, 8.29, 8.91], "N86": [3.72, 10.43, 6.42], "N90": [6.78, 1.63, 4.26], "N97": [8.23, 9.5, 0.39], "N100": [9.68, 0.57, 6.42], "N101": [7.3, 0.2, 7.89], "Co108": [5.6, 9.93, 6.9]}}]}